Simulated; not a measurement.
{"formula": "CdO", "space_group": "P3m1", "property": "Seebeck coefficient against doping and temperature", "of": {"carriers": "holes"}, "method": {"name": "Boltzmann equation at a constant relaxation time, on HSE06's bands with spin–orbit coupling", "program": "The DFT code and BoltzTraP2 26.3.1", "known_error": "In our tests on five undoped semimetals at 300 K, it had the wrong sign in two, and missed the measured coefficients by 8 to 79 μV/K, while it gave another, Fe₂VAl, a false gap of about 1 eV. In later tests with the DFT code on ScAs and WSi₂, whose bands overlap by over 1 eV, it had the right signs, and missed their small coefficients by up to 7 μV/K. In our tests on 16 doped crystals with gaps under 1 eV in r²SCAN, it missed 66 measured coefficients by 20 μV/K in the median, and nine in ten by under 70. Our tests had bands that were fitted to HSE06's levels at fewer k-points. Our checks add no k-points between the lines that a note describes, so a value can occasionally be off by several times what they show, above all where many bands cross near an edge, as in a supercell."}, "notes": ["Each mass is that of one parabolic band with as many holes and the same conductivity or Seebeck coefficient.", "The values without an axis are for grains of all orientations side by side.", "While one sign of carrier conducts, the coefficient depends on how the relaxation time changes with energy, and not on its length. The second set of values has scattering in proportion to the density of states, which in doped crystals missed measurements by more, nearly always falling short, and sometimes had the wrong sign.", "Doping only moves the Fermi level in the static crystal's bands, which is crude at 10²¹ per cm³. Phonon drag and polarons are left out, and whether the crystal can be so doped or so heated isn't calculated.", "The remaining notes are on the crystal's structure and ground state.", "The gap of an oxide of Zn, Cd, In or tetravalent Sn in r²SCAN is often half the real one."], "caution": "Some of these results are doubtful; see the notes after them.", "structure": {"cell": {"a": 3.618, "c": 17.248}, "sites": [["Cd", "1a", 0, 0, 0], ["Cd", "1a", 0, 0, 0.3329], ["Cd", "1a", 0, 0, 0.6662], ["Cd", "1b", "1/3", "2/3", 0.1667], ["Cd", "1b", "1/3", "2/3", 0.4991], ["Cd", "1c", "2/3", "1/3", 0.8329], ["O", "1a", 0, 0, 0.2051], ["O", "1a", 0, 0, 0.5379], ["O", "1a", 0, 0, 0.8716], ["O", "1b", "1/3", "2/3", 0.0389], ["O", "1b", "1/3", "2/3", 0.3713], ["O", "1c", "2/3", "1/3", 0.7051]], "relaxed_in": "r²SCAN", "starting_structure": "a calculated one from the Alexandria database"}, "values": {"net_doping_per_cm3": [1e+18, 1e+19, 1e+20, 1e+21], "seebeck_coefficient_microvolt_per_K": {"300 K": [612, 415, 228, 88], "600 K": [723, 525, 330, 158], "900 K": [635, 586, 391, 207]}, "seebeck_coefficient_with_scattering_by_density_of_states_microvolt_per_K": {"300 K": [525, 330, 160, 43], "600 K": [639, 446, 254, 99], "900 K": [-578, 413, 316, 144]}, "seebeck_coefficient_by_axis_microvolt_per_K": {"a": {"300 K": [613, 416, 227, 85], "600 K": [719, 521, 326, 155], "900 K": [661, 584, 389, 206]}, "c": {"300 K": [608, null, null, null], "600 K": [null, null, null, null], "900 K": [null, null, null, null]}}, "conductivity_over_relaxation_time_1e18_per_ohm_m_s": {"300 K": [0.013, 0.13, 1.3, 12], "600 K": [0.012, 0.12, 1.2, 11], "900 K": [0.013, 0.11, 1.1, 11]}, "conductivity_over_relaxation_time_by_axis_1e18_per_ohm_m_s": {"a": {"300 K": [0.017, 0.17, 1.7, 15], "600 K": [0.016, 0.16, 1.5, 14], "900 K": [0.016, 0.14, 1.4, 14]}, "c": {"300 K": [0.0051, null, null, null], "600 K": [null, null, null, null], "900 K": [null, null, null, null]}}, "undoped_seebeck_coefficient_microvolt_per_K": {"600 K": -746, "900 K": -494}, "undoped_seebeck_coefficient_with_scattering_by_density_of_states_microvolt_per_K": {"600 K": -850, "900 K": -553}, "undoped_seebeck_coefficient_by_axis_microvolt_per_K": {"a": {"600 K": -707, "900 K": -466}, "c": {"600 K": -835, "900 K": -555}}, "undoped_conductivity_over_relaxation_time_1e18_per_ohm_m_s": {"600 K": 0.00025, "900 K": 0.014}, "undoped_conductivity_over_relaxation_time_by_axis_1e18_per_ohm_m_s": {"a": {"600 K": 0.00026, "900 K": 0.014}, "c": {"600 K": 0.00024, "900 K": 0.013}}, "undoped_carriers_of_each_sign_per_cm3": {"600 K": 1600000000000000.0, "900 K": 9.3e+16}, "fermi_level_below_the_valence_band_top_eV": {"300 K": [-0.11, -0.05, 0.02, 0.13], "600 K": [-0.29, -0.17, -0.05, 0.11], "900 K": [-0.5, -0.32, -0.14, 0.07]}, "conductivity_mass_in_electron_masses": {"300 K": [2.1, 2.1, 2.2, 2.4], "600 K": [2.3, 2.3, 2.4, 2.5], "900 K": [2.5, 2.5, 2.5, 2.6]}, "seebeck_mass_in_electron_masses": {"300 K": [2.5, 2.5, 2.6, 3.1], "600 K": [3.0, 3.0, 3.0, 3.3], "900 K": [3.2, 3.2, 3.2, 3.4]}, "highest_power_factor_over_relaxation_time_1e10_W_per_m_K2_s": {"300 K": 9.1, "600 K": 28, "900 K": 47}, "doping_at_that_power_factor_per_cm3": {"300 K": 1e+21, "600 K": 1e+21, "900 K": 1e+21}, "seebeck_coefficient_at_that_power_factor_microvolt_per_K": {"300 K": 88, "600 K": 158, "900 K": 207}, "with_a_coefficient_of_at_least_100_microvolt_per_K": {"highest_power_factor_over_relaxation_time_1e10_W_per_m_K2_s": {"300 K": 9.0}, "doping_at_that_power_factor_per_cm3": {"300 K": 7e+20}, "seebeck_coefficient_at_that_power_factor_microvolt_per_K": {"300 K": 101}}, "gap_of_these_bands_eV": 1.04}, "ground_state": {"method": "r²SCAN", "program": "dft", "energy_above_hull_meV_per_atom": 84, "magnetic_order": "none"}, "notes_on_the_results": {"notes": ["HSE06's levels were calculated at every k-point. A rough fit to them, from r²SCAN's bands, served only to choose the first of those k-points.", "The bands have a gap of 1.04 eV, against a gap of 0.10 eV in r²SCAN with spin–orbit coupling.", "The sums count the calculated bands' states within 1.2 eV of the band edges, with BoltzTraP2's limit on the Fermi function's argument (fd._FD_XMAX) set to 60. For the second set, our script finds the mean squared velocity at each energy in bins of 0.005 meV, on up to eight randomly shifted k-meshes.", "BoltzTraP2 interpolated the bands from 129 k-points that symmetry leaves distinct, and misses further points near the edges by about 3 meV. The crystal's lattice planes lie up to 17.2 Å apart, so each k-point near a band edge was put on a line of 12 across the zone, at right angles to those planes. As a check, the sums were repeated with lines of half as many, and with a Fourier series that is smoother from one line to the next, each time with other random shifts. That changes the given tables of Seebeck coefficients and conductivities by 5% or less, with a coefficient's size taken as at least 86 μV/K and at most 500. Any that it changes by over 5%, or doesn't give, is null, as is an axis's coefficient wherever its conductivity is. So is any mass or power factor that rests on one, or itself changes by over 10%, or whose best doping isn't settled.", "The undoped crystal's own electrons and holes change the coefficient by 10 μV/K or more up to 10¹⁸ per cm³ at 900 K, and the second set's often at heavier doping and lower temperature too. Those values hang on the gap, and on giving electrons and holes the same relaxation time.", "The undoped values hang on the gap, and the coefficient above all on the assumption that electrons and holes have the same relaxation time. At 600 and 900 K they hold only for a perfect crystal, since a real one's defects can outnumber so few carriers. At 300 K so few carriers cross the gap that they aren't given.", "The highest power factor is sought among the dopings of 10¹⁷ to 10²¹ per cm³ that give the coefficient the carriers' own sign, and leave the Fermi level within 0.5 eV of the gap. At 300, 600 and 900 K it is still rising at one of those limits. At 300 K its coefficient is under 100 μV/K in size, so the carriers' own conduction of heat would leave a poor thermoelectric.", "The remaining notes are on the crystal's structure and ground state.", "The crystal lies 84 meV per atom above another structure of this formula, a measured one (COD 9006671) in space group Fm-3m."]}, "run_times": {"this_property": ["r²SCAN+SOC single point with band energies, 6 runs (12 atoms, 144 k-points): from 17 s (bands at 4 k-points) to 31 s (bands at 24 k-points) on 16 vCPUs (Intel Xeon), summing to 2.4 min.", "Gaussian-process model of a hybrid's correction to the bands, 4 runs: 1 to 2 s each on 4 vCPUs (AMD EPYC), summing to 6 s.", "HSE06+SOC single point with band energies, 4 runs (12 atoms, 25 k-points, light settings): from 3.7 min (bands at 9 k-points) to 5.7 min (bands at 12 k-points) on 16 vCPUs (Intel Xeon), summing to 20 min.", "HSE06+SOC single point with band energies, 2 runs (12 atoms, 25 k-points, light settings): 13 min (bands at 76 k-points) and 27 min (bands at 73 k-points) on 16 vCPUs (Intel Xeon).", "BoltzTraP2, band interpolation and Boltzmann transport, 3 runs (12 atoms, 32 bands): from 47 s to 66 s (both of those: 129 irreducible k-points) on 4 vCPUs (AMD EPYC), summing to 2.8 min.", "Together these used 17 vCPU-hours."]}}